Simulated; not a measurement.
{"material": "amorphous Zn₇₁In₂₉ oxide", "nominal_atomic_percent": {"In": 13.52, "O": 53.38, "Zn": 33.1}, "how_its_cells_were_made": "The learned potential PET-MAD-S 1.6 cooled 6 melts of about 103 atoms (starting temperature 2900 to 3400 K) at 63 to 76 K/ps, with its pressure corrected to DFT's, to 45% of their starting temperature, and then to 300 K in a few ps. VASP, in r²SCAN+rVV10 without spin, then relaxed each glass's atoms and volume at 0 K. Springs kept the hot anions from pairing. So fast a quench leaves more disorder than a real glass has, and the composition may really crystallise or unmix.", "cell": "Number 5 of 6. One cell's values scatter about the glass's.", "atoms_in_the_cell": {"In": 14, "O": 55, "Zn": 34}, "structure": {"method": "A learned potential's quench, last relaxed in r²SCAN+rVV10 by our DFT code.", "cubic_cell_side_angstrom": 10.831, "positions_angstrom": {"In": [[8.24, 8.85, 9.63], [10.23, 9.84, 4.16], [4.7, 5.24, 6.07], [4.24, 0.44, 2.62], [3.54, 5.09, 9.27], [1.11, 7.73, 9.79], [1.44, 1.55, 1.55], [4.48, 7.88, 3.86], [9.24, 3.47, 1.47], [9.63, 7.54, 1.84], [0.17, 1.47, 6.68], [10.8, 8.99, 7.3], [0.34, 3.57, 9.78], [7.36, 5.16, 4.04]], "O": [[0.39, 2.46, 4.85], [3.74, 3.75, 4.94], [2.44, 1.43, 6.48], [7.04, 2.28, 9.37], [5.57, 0.97, 4.26], [5.04, 1.9, 1.07], [10.41, 5.05, 0.47], [6.81, 3.23, 3.74], [10.45, 2.04, 0.49], [9.37, 4.03, 3.45], [2.37, 6.24, 10.61], [3.93, 3.11, 9.43], [4.12, 0.47, 9.03], [9.92, 7.72, 8.91], [1.47, 7.52, 7.62], [4.35, 5.01, 1.5], [5.76, 5.58, 9.87], [1.87, 3.39, 0.53], [2.87, 2.02, 2.96], [2.76, 10.71, 1.03], [1.61, 4.59, 8.43], [5.97, 3.64, 6.68], [5.37, 5.88, 4.19], [8.19, 7.23, 0.23], [4.23, 6.36, 7.74], [8.3, 6.81, 3.26], [6.28, 8.61, 4.84], [7.4, 4.3, 0.9], [7.91, 5.94, 5.94], [8.05, 1.54, 1.65], [1.32, 9.74, 9.21], [8.81, 9.4, 2.54], [9.14, 8.71, 5.9], [5.7, 7.54, 1.83], [0.83, 1.84, 8.7], [0.48, 8.11, 0.88], [10.57, 5.43, 5.8], [1.68, 5.11, 3.14], [9.07, 4.48, 8.9], [3.11, 6.87, 5.25], [0.42, 10.75, 2.5], [6.6, 0.36, 6.94], [2.88, 7.77, 2.46], [4.28, 8.36, 10.27], [8.73, 0.53, 4.56], [6.6, 10.17, 10.06], [0.77, 10.21, 5.74], [4.17, 9.53, 6.87], [6.84, 8.31, 8.1], [9.77, 10.82, 7.69], [8.96, 2.67, 6.57], [9.28, 10.48, 10.47], [3.61, 9.86, 4.13], [6.01, 10.15, 2.24], [0.02, 7.8, 3.75]], "Zn": [[10.78, 0.3, 9.5], [7.29, 7.78, 6.29], [2.38, 2.38, 4.78], [1.43, 5.22, 1.23], [8.31, 10.6, 6.38], [3.23, 7.9, 6.9], [5.25, 1.71, 9.93], [5.42, 10.3, 5.48], [9.54, 6.91, 4.96], [1.72, 6.94, 3.88], [7.15, 4.19, 9.67], [5.64, 9.2, 0.62], [2.89, 1.85, 8.3], [7.72, 0.9, 10.58], [6.41, 2.9, 1.91], [8.98, 4.61, 6.93], [3.74, 4.7, 3.27], [1.04, 5.73, 7.08], [0.32, 4.33, 4.26], [3.78, 3.33, 0.72], [9.56, 0.1, 1.5], [7.11, 8.51, 3.02], [5.47, 7.31, 9.01], [6.43, 6.01, 0.91], [3.11, 10.02, 10.02], [9.27, 6.07, 9.93], [5.55, 10.14, 8.26], [7.24, 0.53, 3.23], [9.04, 2.46, 4.6], [2.73, 10.45, 5.77], [7.17, 2.23, 7.38], [5.47, 2.64, 5.1], [1.71, 9.26, 1.92], [3.83, 6.97, 0.96]]}}, "density": {"method": "The volume that VASP's r²SCAN+rVV10 gave after the learned potential's quench.", "known_error": "It was 4% from the measured density (root mean square) in 45 oxide glasses and dense films.", "g_per_cm3": 6.16}, "thermal_conductivity": {"method": "Calculated by the harmonic theory of Allen and Feldman, in r²SCAN+rVV10 without spin, by our plane-wave PAW DFT code. That relaxed the cell's atoms again at its volume, to 0.003 eV/Å, and found its force constants by perturbation theory, at 500 eV and Γ. They were interpolated to 4×4×4 wavevectors, with the long-ranged forces of the Born charges. A mode's diffusivity sums its couplings to the others by the heat flux, and we gave that sum's delta function a Gaussian's standard deviation of 0.89 meV, which is four spacings of the lower half of the modes. The modes have Bose–Einstein statistics, and the structure is frozen at every temperature. Anharmonicity, the long free paths of sound waves, any electrons' heat and a film's interfaces are left out.", "known_error": "It usually reads low, and it failed its check on films. For about 55 bulk oxide glasses at room temperature, it gave a median 0.8 of the measured value, and 0.65 to 1.1 for eight in ten. About a quarter of those were measured as diffusivities, which we multiplied by our own heat capacities. For 19 oxide and nitride films the median was 0.8 too, but that range was 0.5 to 1.6, and it predicted the changes between one laboratory's films no better than assuming none. In–Zn and In–Ga–Zn oxides read 0.45 to 0.75, and no oxide of Hf or Zr could be checked. Other temperatures are nearly unchecked, and the cold values can be much lower still, as Si₃N₄'s was at 100 K.", "at_300_k_w_per_m_k": 0.831, "along_x_y_and_z_at_300_k_w_per_m_k": [0.817, 0.866, 0.808], "by_temperature_w_per_m_k": {"100 K": 0.489, "150 K": 0.631, "200 K": 0.726, "250 K": 0.788, "300 K": 0.831, "400 K": 0.88, "500 K": 0.907, "600 K": 0.922}}, "dielectric_response": {"method": "Perturbation theory in r²SCAN+rVV10 by our DFT code, on a shifted 2×2×2 mesh, with the ions' part from the harmonic modes at Γ. One soft mode can dominate that part in a cell.", "known_error": "These weren't themselves checked against measurements. In 356 oxide cells both constants were a median 2% above those of a method in VASP, whose static constant erred by about 25% against measured oxides. That one was 1.6 to 1.8 times too high for five of nine films with much La or Zr, and only 0.4 to 0.6 of the four highest measured constants, those of Nb₂O₅, SrTa₂O₆, LaLuO₃ and a bismuth borate.", "electronic_dielectric_constant": 4.6, "static_dielectric_constant": 15.1, "mean_born_charges_e": {"In": 3.18, "O": -2.12, "Zn": 2.13}}, "run_times": ["r²SCAN+rVV10 relaxation, perturbation theory with a field and Allen–Feldman sums in our DFT code (103 atoms): 740 s on 16 vCPUs (AMD EPYC)."]}